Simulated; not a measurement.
{"series": "Core levels after adsorption of the compounds MEt3 on α-cristobalite SiO₂(101) with 4.9 single silanols per nm²", "what_changes": "the central atom M", "about": "These values are gathered from the members' own records, and the series may have further members that aren't given here. A pair of members is compared in the methods that have both. The methods disagree on it if two put it in opposite orders, each by more than any stated margin, and it's otherwise too close to tell if one is within that margin. Signs are counted likewise. A percentage is null where the mean size is within the margin. Agreement between methods doesn't show that they're right.", "quantities": [{"quantity": "shift of the named atom's line from the free molecule's, in eV", "methods_and_checks": ["Plane-wave PAW DFT in VASP 6.6.1, as the difference of total energies with and without a core hole, corrected on a surface for the hole's periodic images. Each functional takes the same structure, which r²SCAN+rVV10 in our DFT code relaxed, mostly from a learned potential's proposal. Each element's binding energies are tied to one measured line, so the functionals' agreement on their size shows little, and it's their changes between members that test them. The runs have a frozen core, and on our test molecules r²SCAN's 2p shifts of Al, Si, P and S were on average 6 to 7% larger than all-electron PySCF's, by up to 0.6 eV, and some metals' were off by as large a share or more. A small shift whose initial- and final-state parts nearly cancel can be off by a larger one. A member with unlike atoms of an element gives the sort that its note names. Unless the quantity names an element, that atom can be of another element from one member to the next, as the one that binds comes first. Outside metals each face has its own zero, its vacuum level, so a change of binding energy between faces includes that of their potentials, and spectra wouldn't show it as it stands. Members can differ in their site and coverage, and their own records have the known errors."], "members": [{"member": "AlEt3", "note": "2p3/2 of Al in AlEt3, bonded to 3 C, and to O of the surface; counted from free AlEt3's Al bonded to 3 C; its sort is unchecked against measurements", "r²SCAN": -1.37, "HSE06": -1.4, "PBEsol": -1.42}, {"member": "PEt3", "note": "2p3/2 of P in PEt3 (which has no bond to the surface), bonded to 3 C; counted from free PEt3's P bonded to 3 C; its sort is unchecked against measurements", "r²SCAN": 0.27, "HSE06": 0.25, "PBEsol": 0.23}, {"member": "GaEt3", "note": "2p3/2 of Ga in GaEt3, bonded to 3 C, and to O of the surface; counted from free GaEt3's Ga bonded to 3 C; its sort is unchecked against measurements", "r²SCAN": -1.14, "HSE06": -1.14, "PBEsol": -1.16}, {"member": "AsEt3", "note": "3d5/2 of As in AsEt3 (which has no bond to the surface), bonded to 3 C; counted from free AsEt3's As bonded to 3 C; its sort is unchecked against measurements", "r²SCAN": 0.05, "HSE06": 0.04, "PBEsol": 0.02}, {"member": "InEt3", "note": "3d5/2 of In in InEt3, bonded to 3 C, and to O of the surface; counted from free InEt3's In bonded to 3 C; its sort is unchecked against measurements", "r²SCAN": -1.04, "HSE06": -1.04, "PBEsol": -1.07}], "agreement": {"margin": 0.1, "all methods": {"on_each_member's_sign": {"agree": 4, "disagree": 0, "too_close_to_tell": 1}, "on_each_pair's_order": {"agree": 9, "disagree": 0, "too_close_to_tell": 1}}, "HSE06 against r²SCAN": {"on_each_member's_sign": {"agree": 4, "disagree": 0, "too_close_to_tell": 1}, "on_each_pair's_order": {"agree": 9, "disagree": 0, "too_close_to_tell": 1}, "mean_difference": -0.012, "mean_absolute_difference_as_percent_of_the_mean_size": 1.6, "mean_absolute_difference_in_changes_between_members_as_percent_of_their_mean_size": 1.8}, "PBEsol against r²SCAN": {"on_each_member's_sign": {"agree": 4, "disagree": 0, "too_close_to_tell": 1}, "on_each_pair's_order": {"agree": 9, "disagree": 0, "too_close_to_tell": 1}, "mean_difference": -0.034, "mean_absolute_difference_as_percent_of_the_mean_size": 4.4, "mean_absolute_difference_in_changes_between_members_as_percent_of_their_mean_size": 1.6}}}, {"quantity": "C 1s binding energy from the clean face's vacuum level, in eV", "methods_and_checks": ["Plane-wave PAW DFT in VASP 6.6.1, as the difference of total energies with and without a core hole, corrected on a surface for the hole's periodic images. Each functional takes the same structure, which r²SCAN+rVV10 in our DFT code relaxed, mostly from a learned potential's proposal. Each element's binding energies are tied to one measured line, so the functionals' agreement on their size shows little, and it's their changes between members that test them. The runs have a frozen core, and on our test molecules r²SCAN's 2p shifts of Al, Si, P and S were on average 6 to 7% larger than all-electron PySCF's, by up to 0.6 eV, and some metals' were off by as large a share or more. A small shift whose initial- and final-state parts nearly cancel can be off by a larger one. A member with unlike atoms of an element gives the sort that its note names. Unless the quantity names an element, that atom can be of another element from one member to the next, as the one that binds comes first. Outside metals each face has its own zero, its vacuum level, so a change of binding energy between faces includes that of their potentials, and spectra wouldn't show it as it stands. Members can differ in their site and coverage, and their own records have the known errors."], "members": [{"member": "AlEt3", "note": "1s of C in AlEt3, bonded to 2 H, C and Al; its sort is unchecked against measurements", "r²SCAN": 288.46, "HSE06": 288.5, "PBEsol": 288.57}, {"member": "PEt3", "note": "1s of C in PEt3 (which has no bond to the surface), bonded to 2 H, C and P; its sort is unchecked against measurements", "r²SCAN": 290.32, "HSE06": 290.33, "PBEsol": 290.35}, {"member": "GaEt3", "note": "1s of C in GaEt3, bonded to 2 H, C and Ga; its sort is unchecked against measurements", "r²SCAN": 288.83, "HSE06": 288.86, "PBEsol": 288.93}, {"member": "AsEt3", "note": "1s of C in AsEt3 (which has no bond to the surface), bonded to 2 H, C and As; its sort is unchecked against measurements", "r²SCAN": 289.97, "HSE06": 289.99, "PBEsol": 290.02}, {"member": "InEt3", "note": "1s of C in InEt3, bonded to 2 H, C and In; its sort is unchecked against measurements", "r²SCAN": 288.71, "HSE06": 288.76, "PBEsol": 288.83}], "agreement": {"margin": 0.1, "all methods": {"on_each_member's_sign": {"agree": 5, "disagree": 0}, "on_each_pair's_order": {"agree": 9, "disagree": 0, "too_close_to_tell": 1}}, "HSE06 against r²SCAN": {"on_each_member's_sign": {"agree": 5, "disagree": 0}, "on_each_pair's_order": {"agree": 9, "disagree": 0, "too_close_to_tell": 1}, "mean_difference": 0.03, "mean_absolute_difference_as_percent_of_the_mean_size": 0.0, "mean_absolute_difference_in_changes_between_members_as_percent_of_their_mean_size": 2.0}, "PBEsol against r²SCAN": {"on_each_member's_sign": {"agree": 5, "disagree": 0}, "on_each_pair's_order": {"agree": 9, "disagree": 0, "too_close_to_tell": 1}, "mean_difference": 0.082, "mean_absolute_difference_as_percent_of_the_mean_size": 0.0, "mean_absolute_difference_in_changes_between_members_as_percent_of_their_mean_size": 4.8}}}, {"quantity": "shift from the substrate's own line, of a surface atom that the species has changed, in eV", "methods_and_checks": ["Plane-wave PAW DFT in VASP 6.6.1, as the difference of total energies with and without a core hole, corrected on a surface for the hole's periodic images. Each functional takes the same structure, which r²SCAN+rVV10 in our DFT code relaxed, mostly from a learned potential's proposal. Each element's binding energies are tied to one measured line, so the functionals' agreement on their size shows little, and it's their changes between members that test them. The runs have a frozen core, and on our test molecules r²SCAN's 2p shifts of Al, Si, P and S were on average 6 to 7% larger than all-electron PySCF's, by up to 0.6 eV, and some metals' were off by as large a share or more. A small shift whose initial- and final-state parts nearly cancel can be off by a larger one. A member with unlike atoms of an element gives the sort that its note names. Unless the quantity names an element, that atom can be of another element from one member to the next, as the one that binds comes first. Outside metals each face has its own zero, its vacuum level, so a change of binding energy between faces includes that of their potentials, and spectra wouldn't show it as it stands. Members can differ in their site and coverage, and their own records have the known errors."], "members": [{"member": "AlEt3", "note": "1s of surface O bonded to H and Si, and to Al of the species; its sort is unchecked against measurements", "r²SCAN": 1.3, "HSE06": 1.29, "PBEsol": 1.21}, {"member": "GaEt3", "note": "1s of surface O bonded to H and Si, and to Ga of the species; its sort is unchecked against measurements", "r²SCAN": 0.76, "HSE06": 0.77, "PBEsol": 0.71}, {"member": "InEt3", "note": "1s of surface O bonded to H and Si, and to In of the species; its sort is unchecked against measurements", "r²SCAN": 0.67, "HSE06": 0.67, "PBEsol": 0.61}], "agreement": {"margin": 0.1, "all methods": {"on_each_member's_sign": {"agree": 3, "disagree": 0}, "on_each_pair's_order": {"agree": 2, "disagree": 0, "too_close_to_tell": 1}}, "HSE06 against r²SCAN": {"on_each_member's_sign": {"agree": 3, "disagree": 0}, "on_each_pair's_order": {"agree": 2, "disagree": 0, "too_close_to_tell": 1}, "mean_difference": 0.0, "mean_absolute_difference_as_percent_of_the_mean_size": 0.7, "mean_absolute_difference_in_changes_between_members_as_percent_of_their_mean_size": 3.2}, "PBEsol against r²SCAN": {"on_each_member's_sign": {"agree": 3, "disagree": 0}, "on_each_pair's_order": {"agree": 2, "disagree": 0, "too_close_to_tell": 1}, "mean_difference": -0.0667, "mean_absolute_difference_as_percent_of_the_mean_size": 7.3, "mean_absolute_difference_in_changes_between_members_as_percent_of_their_mean_size": 6.3}}}]}